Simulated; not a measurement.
{"formula": "CsErZnTe3", "space_group": "Cmcm", "property": "relaxed structure and ground state", "method": {"name": "r²SCANh", "program": "our DFT code", "in_general": "The crystal is relaxed with density functional theory in our DFT code, a plane-wave PAW code, using r²SCANh, a hybrid of r²SCAN with a tenth of exact exchange, with spin. DFT starts from a learned potential's guess (PET-MAD or PET-OMat) where that lies near the starting structure, and from the starting structure too where the guess goes far. A few collinear magnetic orders are tried wherever a moment survives, and the relaxation keeps the starting symmetry unless such an order lowers it. All this is at 0 K, for perfectly ordered crystals, without zero-point energy, spin–orbit coupling, a Hubbard U or long-range dispersion forces. Here r²SCAN relaxes each crystal first and searches its magnetic orders. r²SCANh then relaxes it again on a coarser k-mesh, and its energy is corrected to the usual mesh by the change that r²SCAN shows between the two. That leaves an error of about 2 meV per atom in an insulator, and up to 20 in a metal. Where both functionals give a crystal no moments and a gap of over 0.15 eV, and r²SCAN shows that the coarser mesh displaces its structure, that is corrected in the same way.", "caveats": ["Holding 4f in the core can leave false steps in formation energy against La and Lu, which keep it in the valence. We haven't measured them in r²SCANh. A frozen 4f shell overstates the lanthanides' contraction. In our r²SCAN tests against measured cells, insulators' volumes were typically 2% too large with Pr or Nd and 1 to 2% too small with Dy to Tm, against 0.5% too large with Y, La or Lu.", "Spin–orbit coupling, which is left out, may narrow this gap. In our tests on 257 tellurides, pooled over methods from PBE and r²SCAN to hybrids and G₀W₀, it took 0.2 eV off the gap in the median, and up to 0.6.", "Our PAW files hold the 4f electrons of Er in the core, as those of a trivalent ion, so its 4f moments and levels are left out unless a method treats that shell by name."]}, "notes": ["Er is calculated as trivalent, with its 4f electrons held in the core, so their moment and levels are left out. Its PAW file is pslibrary's, regenerated by Quantum ESPRESSO 7.5's atomic code with an added f projector that was set by agreement with VASP.", "Holding 4f in the core can leave false steps in formation energy against La and Lu, which keep it in the valence. We haven't measured them in r²SCANh. A frozen 4f shell overstates the lanthanides' contraction. In our r²SCAN tests against measured cells, insulators' volumes were typically 2% too large with Pr or Nd and 1 to 2% too small with Dy to Tm, against 0.5% too large with Y, La or Lu."], "values": {"volume_Å3_per_atom": 36.33, "density_g_per_cm3": 5.7, "band_gap_eV": 2.28, "least_direct_gap_eV": 2.28, "magnetic_order_without_4f_moments": "none"}, "structure": {"cell": {"a": 4.391, "b": 17.089, "c": 11.619}, "sites": [["Cs", "4c", 0, 0.2542, 0.25], ["Er", "4a", 0, 0, 0], ["Zn", "4c", 0, 0.5378, 0.25], ["Te", "4c", 0, 0.942, 0.25], ["Te", "8f", 0, 0.3814, 0.5572]], "relaxed_in": "r²SCANh", "starting_structure": "a measured one from the Crystallography Open Database", "before_relaxation": {"space_group": "Cmcm", "cell": {"a": 4.36, "b": 16.706, "c": 11.534}, "sites": [["Cs", "4c", 0, 0.2552, 0.25], ["Er", "4a", 0, 0, 0], ["Zn", "4c", 0, 0.5398, 0.25], ["Te", "4c", 0, 0.9412, 0.25], ["Te", "8f", 0, 0.3779, 0.5552]]}}, "measured": ["Measured at 153 K: a = 4.360 Å, b = 16.706 Å and c = 11.534 Å (Yao et al., Inorganic Chemistry, 2004; COD 4312036). The relaxed volume is 3.8% larger. In the measured cell, the relaxed fractional coordinates put every atom within 0.07 Å of its measured place."], "notes_on_the_results": {"notes": ["Relaxed CsErZnTe₃: space group Cmcm, 12 atoms in the primitive cell, 36.33 Å³ per atom, 5.70 g/cm³", "Neighbours: Cs has 8 Te (2 at 3.89, 4 at 3.90 and 2 at 4.18 Å). Er has 6 Te (4 at 3.06 and 2 at 3.07 Å) [ErTe₆ octahedron]. Zn has 4 Te (2 at 2.63 and 2 at 2.74 Å) [ZnTe₄ tetrahedron, angles 107 to 117°]. Te1 has 2 Zn at 2.74 Å (107° apart), 2 Er at 3.07 Å and 2 Cs at 3.89 Å. Te2 has 1 Zn at 2.63 Å, 2 Er at 3.06 Å and 3 Cs (2 at 3.90 and 1 at 4.18 Å). The shortest Er–Zn distance is 3.70 Å.", "Formation energy: −1.364 eV per atom, from bcc Cs (space group Im-3m), hcp Er (space group P6_3/mmc), hcp Zn (space group P6_3/mmc) and trigonal Te (space group P3_121).", "Magnetism: no moments. Er's 4f moment is left out, since its 4f electrons are held in the core.", "r²SCAN had relaxed the crystal to 36.36 Å³ per atom.", "Band gap (r²SCANh): 2.28 eV, direct, at Γ. Spin–orbit coupling, which is left out, may narrow this gap. In our tests on 257 tellurides, pooled over methods from PBE and r²SCAN to hybrids and G₀W₀, it took 0.2 eV off the gap in the median, and up to 0.6. On this structure r²SCAN's gap is 1.78 eV, and direct."]}, "run_times": {"this_calculation": ["Our DFT code, r²SCAN single point, 3 runs (12 atoms): from 9 s (20 k-points) to 24 s (24 k-points, spin-polarised) on 4 vCPUs (AMD EPYC), summing to 52 s.", "Our DFT code, r²SCAN relaxation (12 atoms, 24 k-points, 6 steps): 29 s on 4 vCPUs (AMD EPYC).", "Our DFT code, r²SCAN relaxation (12 atoms, 120 k-points, 3 steps): 27 s on 16 vCPUs (AMD EPYC).", "Our DFT code, r²SCANh relaxation (12 atoms, 20 k-points, 4 steps): 11 min on 16 vCPUs (AMD EPYC).", "Our DFT code, r²SCAN single point with band energies (12 atoms, 24 k-points, bands at 48 k-points): 11 s on 16 vCPUs (AMD EPYC).", "Our DFT code, r²SCAN single point with band energies (12 atoms, 24 k-points, bands at 4 k-points): 9 s on 4 vCPUs (AMD EPYC).", "Our DFT code, r²SCANh single point with band energies (12 atoms, 24 k-points, bands at 1 k-point): 3.5 min on 16 vCPUs (AMD EPYC).", "Together these used 4.1 vCPU-hours."]}}